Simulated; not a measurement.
{"material": "Li2AgSn", "space_group": "F-43m (216)", "method": "Plane-wave PAW DFT in our DFT code, on a perfect, fully ordered crystal, which may really be disordered, or stable only at another pressure or temperature. The main method, r²SCAN, relaxed it at 0 K within its space group, and searched its primitive cell for a lower electronic or magnetic state. Its Fermi surface is in r²SCAN, PBEsol, LAK (the meta-GGA of Lebeda, Aschebrock and Kümmel), HSE06 and r²SCAN with spin–orbit coupling, all from that structure and any moments, with no further search. Spin–orbit coupling is left out unless it's named. The interpolated bands were cut into sheets at a row of energies, for a thermal mean at 295 K, and Chambers's formula was summed over the electrons' semiclassical orbits on them, without magnetic breakdown. Except in any section on phonons, the scattering isn't calculated. Every state is assumed to have either the same mean free path λ or the same relaxation time, whose size then cancels from the weak-field Hall coefficient.", "definitions": "The Hall tensor R is that of E = (R B) × J, and is negative for electrons. Its mean is a third of its trace. The Hall density is 1/|eR|, from that mean, and counts the carriers only for a single round pocket. ρλ is the resistivity times an equal path, and its mean is that of the mean conductivity. The Hall mobility is the size of the mean R over the mean resistivity, so in an anisotropic metal it mixes directions. It's left out where the anisotropy is extreme, or puts it above the mobility for every choice of axes. The ballistic conductance is per area of the named plane. x lies along a, y in the plane of a and b, and z at right angles to both.", "tests": "Our tests, as shares of a Hall tensor's largest component (or of 0.5e-10 m³/C, if that is more), for assumed scattering: in the main method, finer meshes and sheets moved about 4,000 metals' tensors at 0 K by a median 0.3%, about one in 100 by over 10%, and the worst by 56%. Our own sum over the triangles stands in for the orbits where the usual sheets failed, where ρλ differs over tenfold between directions, or where the tensors at 0 and 295 K lie very far apart. In PBEsol, VASP with BoltzTraP2 repeated 131 cells of up to 8 atoms within a median 2.5% for equal paths and 5% for equal times, though a tenth were over about 20% off, and the worst 73%. The finer settings moved the mean transverse magnetoresistance at 100 T nm by a median 0.3% of itself and up to 20%, where it's over 0.001%. HSE06's k-mesh is twice as coarse as the others', and neither it nor the phonons' meshes were tested.", "lab_check": "Our Hall coefficients missed their lab check, which was fixed beforehand for equal paths. In 15 nonmagnetic compounds at room temperature, two of them silicides and none an aluminide, the main method's differed from the measured ones by a median 59%, with one sign wrong, and 5 of 14 elements' signs were wrong too. For equal times the compounds' differed by 57%, with no sign wrong. With the phonons' own scattering they differed by 39%, with no sign wrong, in the 14 that gave a value. Most of the measurements are of films or were read off figures, and three doubtful ones were left out. Other studies of three of our worst misses, which we looked for only afterwards, differ from those used by up to tenfold and lie nearer to ours, so these figures may overstate our errors up to twofold.", "series": ["Crystals in F-43m with 1+1 Li, 1 Sn and 1 X in the primitive cell: Hall coefficients", "Crystals in F-43m with 1 Ag, 1+1 Li and 1 X in the primitive cell: Hall coefficients"], "with_the_phonons'_scattering": {"method": "The linearised Boltzmann equation was solved at 295 K, at each functional's own 0 K lattice and without spin–orbit coupling, with harmonic phonons and their couplings from density-functional perturbation theory. It leaves out thermal expansion, anharmonicity, defects and all other scattering. The mean free path is ρλ over the resistivity, averaged over three axes.", "by_method": {"r²SCAN": {"Hall_coefficient_1e-10_m3_C": 2.51, "resistivity_uohm_cm": 8.99, "mean_free_path_nm": 13.5, "Hall_mobility_cm2_V_s": 28.0, "cell_lengths_A": [6.543, 6.543, 6.543]}, "PBEsol": {"Hall_coefficient_1e-10_m3_C": 2.42, "resistivity_uohm_cm": 8.43, "mean_free_path_nm": 14.2, "Hall_mobility_cm2_V_s": 29.0, "cell_lengths_A": [6.482, 6.482, 6.482]}, "RPBE": {"Hall_coefficient_1e-10_m3_C": 2.63, "resistivity_uohm_cm": 10.8, "mean_free_path_nm": 11.7, "Hall_mobility_cm2_V_s": 24.0, "cell_lengths_A": [6.681, 6.681, 6.681]}}, "the_resistivity's_lab_check": "This method missed its lab check. At room temperature the main method differed from the measured phonon-limited resistivities of 10 compounds by a factor of 1.6 on average (7 too low). Studies of one compound can differ by 70%. It differed from 16 less certain values, most of which include defects' resistance, by a factor of 1.9 on average (15 too low)."}, "Hall_coefficient_at_295_K_for_assumed_scattering_1e-10_m3_C": {"r²SCAN": {"equal_mean_free_paths": 2.41, "equal_relaxation_times": 2.14}, "PBEsol": {"equal_mean_free_paths": 2.36, "equal_relaxation_times": 2.16}, "LAK": {"equal_mean_free_paths": 2.44, "equal_relaxation_times": 2.11}, "HSE06": {"equal_mean_free_paths": 2.41, "equal_relaxation_times": 2.13}, "r²SCAN with spin–orbit coupling": {"equal_mean_free_paths": 2.49, "equal_relaxation_times": 2.12}}, "its_mean_for_equal_paths": {"sign": "All 5 methods with a value have it positive, though they share that assumption.", "range_across_methods_1e-10_m3_C": 0.13, "as_percent_of_their_mean_size": 5.4}, "from_that_mean": {"r²SCAN": {"sign": "as of holes", "Hall_density_1e22_per_cm3": 2.59, "Hall_density_per_atom": 0.454, "Hall_mobility_for_each_nm_of_path_cm2_V_s": 1.98}, "PBEsol": {"sign": "as of holes", "Hall_density_1e22_per_cm3": 2.64, "Hall_density_per_atom": 0.463, "Hall_mobility_for_each_nm_of_path_cm2_V_s": 1.95}, "LAK": {"sign": "as of holes", "Hall_density_1e22_per_cm3": 2.55, "Hall_density_per_atom": 0.447, "Hall_mobility_for_each_nm_of_path_cm2_V_s": 2.01}, "HSE06": {"sign": "as of holes", "Hall_density_1e22_per_cm3": 2.59, "Hall_density_per_atom": 0.453, "Hall_mobility_for_each_nm_of_path_cm2_V_s": 1.98}, "r²SCAN with spin–orbit coupling": {"sign": "as of holes", "Hall_density_1e22_per_cm3": 2.5, "Hall_density_per_atom": 0.439, "Hall_mobility_for_each_nm_of_path_cm2_V_s": 2.01}}, "by_band_in_r²SCAN_for_equal_paths": {"about": "The bands near the Fermi level, upwards in energy, but for those with next to no part. Two that a screw axis sticks together on a face of the zone count as one.", "bands": [{"percent_of_the_conductivity": 8.1, "part_of_the_mean_Hall_coefficient_1e-10_m3_C": 0.559}, {"percent_of_the_conductivity": 38.2, "part_of_the_mean_Hall_coefficient_1e-10_m3_C": 1.45}, {"percent_of_the_conductivity": 53.6, "part_of_the_mean_Hall_coefficient_1e-10_m3_C": 0.393}]}, "magnetoresistance": {"about": "The rise of the resistivity in a field, in % and to no finer than 0.001, for equal paths. It depends only on the field times the path. A mean is over fields and currents along x, y and z. These values have no lab check.", "transverse_mean": {"r²SCAN": {"100 T nm": 0.64, "1000 T nm": 22.0}, "PBEsol": {"100 T nm": 0.65, "1000 T nm": 22.0}, "LAK": {"100 T nm": 0.62, "1000 T nm": 22.0}, "HSE06": {"100 T nm": 0.63, "1000 T nm": 22.0}, "r²SCAN with spin–orbit coupling": {"100 T nm": 0.49, "1000 T nm": 21.0}}, "longitudinal_mean": {"r²SCAN": {"100 T nm": 0.58, "1000 T nm": 17.0}, "PBEsol": {"100 T nm": 0.61, "1000 T nm": 18.0}, "LAK": {"100 T nm": 0.53, "1000 T nm": 17.0}, "HSE06": {"100 T nm": 0.56, "1000 T nm": 17.0}, "r²SCAN with spin–orbit coupling": {"100 T nm": 0.44, "1000 T nm": 17.0}}}, "Fermi_surface": {"r²SCAN": {"rho_lambda_1e-16_ohm_m2": 12.2, "mean_speed_1e5_m_s": 10.8, "ballistic_conductance_1e15_S_m2": {"(001)": 0.613, "(110)": 0.611, "(111)": 0.625}}, "PBEsol": {"rho_lambda_1e-16_ohm_m2": 12.1, "mean_speed_1e5_m_s": 10.4, "ballistic_conductance_1e15_S_m2": {"(001)": 0.616, "(110)": 0.612, "(111)": 0.625}}, "LAK": {"rho_lambda_1e-16_ohm_m2": 12.2, "mean_speed_1e5_m_s": 11.0, "ballistic_conductance_1e15_S_m2": {"(001)": 0.611, "(110)": 0.61, "(111)": 0.626}}, "HSE06": {"rho_lambda_1e-16_ohm_m2": 12.2, "mean_speed_1e5_m_s": 11.8, "ballistic_conductance_1e15_S_m2": {"(001)": 0.612, "(110)": 0.611, "(111)": 0.626}}, "r²SCAN with spin–orbit coupling": {"rho_lambda_1e-16_ohm_m2": 12.4, "mean_speed_1e5_m_s": 10.5, "ballistic_conductance_1e15_S_m2": {"(001)": 0.6, "(110)": 0.601, "(111)": 0.617}}}, "at_0_K": {"Hall_coefficient_1e-10_m3_C": {"r²SCAN": {"equal_mean_free_paths": 2.4, "equal_relaxation_times": 2.14}}, "largest_change_of_a_component_with_finer_meshes_and_sheets_in_r²SCAN": {"equal_mean_free_paths": {"1e-10_m3_C": 0.003, "percent_of_the_largest_component": 0.1}, "equal_relaxation_times": {"1e-10_m3_C": 0.002, "percent_of_the_largest_component": 0.1}}}, "copper_calculated_likewise": {"Hall_coefficient_at_295_K_1e-10_m3_C": {"with_the_phonons'_scattering": {"r²SCAN": -0.399, "PBEsol": -0.389, "RPBE": -0.477}, "equal_mean_free_paths": {"r²SCAN": -0.357, "PBEsol": -0.358, "LAK": -0.35, "HSE06": -0.375}, "equal_relaxation_times": {"r²SCAN": -0.452, "PBEsol": -0.453, "LAK": -0.444, "HSE06": -0.472}}, "transverse_magnetoresistance_at_100_T_nm_percent": {"r²SCAN": 0.027, "PBEsol": 0.027, "LAK": 0.027, "HSE06": 0.028}}, "structure_in_r²SCAN": {"conventional_cell": {"lengths_A": [6.543, 6.543, 6.543], "angles_deg": [90.0, 90.0, 90.0]}, "primitive_vectors_A": [[0.0, 3.2715, 3.2715], [3.2715, 0.0, 3.2715], [3.2715, 3.2715, 0.0]], "fractional_sites": [["Li", 0.0, 0.0, 0.0], ["Li", 0.25, 0.25, 0.25], ["Ag", 0.5, 0.5, 0.5], ["Sn", 0.75, 0.75, 0.75]]}, "run_times": ["r²SCAN relaxation of the crystal, with a search for lower electronic states, in our DFT code (4 atoms): 16 s on 32 vCPUs (AMD EPYC).", "r²SCAN Fermi sheets at 295 K, with their orbits in a magnetic field, in our DFT code (4 atoms): 125 s on 16 vCPUs (Intel Xeon).", "r²SCAN Fermi sheets at 0 K, with their orbits in a magnetic field, in our DFT code, 2 runs (4 atoms): 17 to 39 s each on 16 vCPUs (AMD EPYC 9755).", "PBEsol Fermi sheets at 295 K, with their orbits in a magnetic field, in our DFT code (4 atoms): 81 s on 16 vCPUs (Intel Xeon).", "LAK Fermi sheets at 295 K, with their orbits in a magnetic field, in our DFT code (4 atoms): 98 s on 16 vCPUs (Intel Xeon).", "HSE06 Fermi sheets at 295 K, with their orbits in a magnetic field, in our DFT code (4 atoms): 178 s on 16 vCPUs (AMD EPYC 9755).", "r²SCAN with spin–orbit coupling Fermi sheets at 295 K, with their orbits in a magnetic field, in our DFT code (4 atoms): 101 s on 16 vCPUs (Intel Xeon).", "r²SCAN phonons and their Hall coefficient, in our DFT code (4 atoms): 724 s on 32 vCPUs (Intel Xeon).", "PBEsol relaxation of the crystal, with a search for lower electronic states, in our DFT code (4 atoms): 18 s on 32 vCPUs (AMD EPYC).", "PBEsol phonons and their Hall coefficient, in our DFT code (4 atoms): 490 s on 32 vCPUs (Intel Xeon).", "RPBE relaxation of the crystal, with a search for lower electronic states, in our DFT code (4 atoms): 19 s on 32 vCPUs (AMD EPYC).", "RPBE phonons and their Hall coefficient, in our DFT code (4 atoms): 180 s on 32 vCPUs (AMD EPYC)."]}